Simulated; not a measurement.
{"formula": "AgPO3", "space_group": "P2_1/c", "property": "point defect", "of": {"defect": "interstitial O"}, "method": {"name": "r²SCAN supercell at one k-point, searched from several starting structures in PBEsol, corrected for its size, and set against HSE06's band edges", "program": "VASP 6.6.1, with our DFT code for the band edges and the permittivity, and pydefect 0.10.1 for the correction", "known_error": "This sort of defect wasn't checked systematically, but donors' levels deeper than 0.1 eV were 0.4 eV from measured ones on average, and anion vacancies' 0.6 eV, and localised holes were up to 0.8 eV too deep; formation energies were 0.5 eV off for Schottky and Frenkel pairs, nearly all in halides, and a like calculation of neutral oxygen vacancies was 0.8 eV off."}, "notes": ["Charges from 0 to −2 were calculated, in a supercell of 80 atoms whose images lie 10.4 Å apart. There, at one mean-value k-point, away from Γ, VASP relaxed nine defect structures with PBEsol, and then, with r²SCAN, the best at each charge that the defect held. A relaxation stops, often at its first step in the second functional, once it is predicted to gain under 4 meV more in the first or 8 meV in the second, and that gain is counted. One that runs out of steps may have up to 50 meV left. The size correction (after Kumagai and Oba) uses a static permittivity of 7.1 to 10.5 by axis.", "Only its likeliest places were calculated, so a lower one may have been missed. Only the nearest neighbours are listed, so longer bonds may be left out. HSE06 often makes so wide a gap too narrow, by a few tenths of an eV or, in the widest, by over 2 eV, so levels may lie further from one edge or both than is given, and one just inside the true gap may be missed. The edges' error also passes into the formation energies of charged states, and of those with a shallow or localised carrier.", "The remaining notes are on the crystal's structure and ground state.", "A crystal with this formula and space group has been made, but this one began from another, predicted structure, and needn't have the same arrangement of atoms.", "r²SCAN puts Cu's and Ag's filled d levels too high, so such a compound's gap is typically 0.8 to 1.5 eV too narrow, and can close."], "caution": "Some of these results are doubtful; see the notes after them.", "values": {"host_band_gap_eV": 3.82, "stable_charges": [0, -1, -2], "further_charges_may_be_stable": true, "transition_levels": [{"charges": "0/-1", "above_valence_band_eV": null, "below_conduction_band_eV": null}, {"charges": "-1/-2", "above_valence_band_eV": 2.38, "below_conduction_band_eV": 1.44, "kind": "hole localised at the defect"}], "formation_energy_with_fermi_level_at_valence_band_top_eV": {"0": 2.64, "-1": 3.04, "-2": 5.42}, "formation_energy_with_fermi_level_in_mid_gap_eV": 1.13, "growth_for_these_energies": {"favours_the_defect": "most", "chemical_potentials_from_elements_at_0_K_eV": {"O": -1.1}, "in_equilibrium_with": ["O₂ gas at 1000 K and 1 bar"]}, "opposite_growth": {"chemical_potentials_from_elements_at_0_K_eV": {"O": -2.11}, "in_equilibrium_with": ["elemental Ag", "solid P₂O₅ from the Materials Project"], "adds_to_formation_energy_eV": 1.01}, "unpaired_electrons": {"0": 0, "-1": 1, "-2": 0}, "capture_of_a_carrier": {"charge_before": -1, "captures": "electron", "zero_phonon_line_eV": 1.44, "relaxation_energy_eV": 1.14, "mean_phonon_energy_meV": 64, "huang_rhys_factor": null, "classical_barrier_to_nonradiative_capture_eV": 0.02, "emission_peak_if_radiative_eV": null, "emission_width_at_300_K_eV": null}}, "structure": {"cell": {"a": 5.825, "b": 4.278, "c": 11.272, "beta": 109.72}, "sites": [["Ag", "4e", 0.1685, 0.139, 0.4222], ["P", "4e", 0.3563, 0.6277, 0.6709], ["O", "4e", 0.1174, 0.4928, 0.6679], ["O", "4e", 0.4335, 0.6309, 0.2868], ["O", "4e", 0.3842, 0.7256, 0.0565]], "relaxed_in": "r²SCAN", "starting_structure": "a calculated one from the Alexandria database"}, "ground_state": {"method": "r²SCAN", "program": "our DFT code", "energy_above_hull_meV_per_atom": 14, "magnetic_order": "none"}, "notes_on_the_results": {"notes": ["Aligned by the mean electrostatic potential, HSE06's valence-band top lies 0.89 eV below r²SCAN's, and its conduction-band bottom 0.42 eV above r²SCAN's, whose gap is 2.51 eV with the supercell's settings. Unless it is said below, a deep level stays put while those edges move, so its depth changes by that edge's shift.", "The level (0/−1) isn't settled, since if the localised hole comes out too deep, it comes out too near the valence band. The crossing (0/−2) doesn't depend on that, and lies 1.39 eV above the valence-band top. At the level (−1/−2) the hole is localised on a single Ag (one with 4 O neighbours). Its energy is taken from the orbital that it empties, in the distorted cell with that orbital filled, since r²SCAN would spread it out, and moves with the valence-band top from r²SCAN to HSE06.", "At a charge of −2, it has 1 P at 1.51 Å and 1 Ag at 2.17 Å, and 2 Ag atoms have moved 0.7 to 0.8 Å off their sites. At a charge of 0, it has 1 P at 1.67 Å and 2 Ag at 2.00 to 2.10 Å. At a charge of −1 the defect has the localised hole. 65% of its orbital is on one Ag, with 20% in all on two O nearby. The Ag's 4 bonds to O, of 2.17 to 2.59 Å, change by between −0.22 and +0.45 Å. The Ag moves 0.41 Å relative to those neighbours.", "From its element at 0 K, whatever else that would form, it costs 1.10 eV less.", "At a charge of −1 the defect can capture an electron from the conduction-band bottom, which frees 1.44 eV. The atoms then move, by 9.8 amu^½ Å in mass-weighted distance, and give 1.14 eV to phonons, so the emission peaks at 0.30 eV. Of that relaxation, 0.32 eV is the correction for the cell's size, mostly for the ions' polarisation beyond it. The motion and its forces are only those within the cell. By the forces that set off that motion, the phonons' mean energy is 64 meV, and so the Huang–Rhys factor is 18. That makes the band 0.64 eV wide at half its height in the cold, and 0.69 eV at 300 K. The two states' parabolas cross 0.02 eV up, which is the classical barrier to capture without light. Any error in HSE06's gap passes into these energies. Stiff modes rule the phonons' mean energy, and far softer ones the atoms' motion, so that Huang–Rhys factor can't be trusted. By these energies so much of what the capture frees goes to phonons that it would hardly give light, so its peak and width are only for information. In our tests in GaN, this method's emission peaks were 0.15 to 0.9 eV too low.", "No run was made at a positive charge, since the search stops where PBEsol shows no level of the defect's own for more holes, so such a state isn't ruled out.", "By this method a hole also traps itself in the perfect crystal, by 0.66 eV, so no more than the rest of its depth binds it to the defect.", "These numbers aren't settled, and are only for information. Counted from the valence-band top, the runs put the level (0/−1) at 0.40 eV.", "O₂ is taken as no richer than at 1000 K and 1 bar, and all else is at 0 K. With the Fermi level less than 1.11 eV below the conduction-band bottom its energy is below zero, so it would form until it had pushed the Fermi level back.", "The remaining notes are on the crystal's structure and ground state.", "The crystal's relaxation moved far from the starting structure.", "The crystal lies 14 meV per atom above another structure of this formula, a measured one (COD 2229539) in space group P2_1/c too but with its atoms arranged differently."]}, "run_times": {"this_property": ["Our DFT code, r²SCAN single point (20 atoms, 36 k-points): 13 s on 4 vCPUs (Intel Xeon).", "Our DFT code, r²SCAN single point (20 atoms, 150 k-points): 10 s on 16 vCPUs (Intel Xeon).", "Our DFT code, HSE06 single point (20 atoms, 40 k-points): 70 s on 16 vCPUs (Intel Xeon).", "Our DFT code, r²SCAN single point with band energies (20 atoms, 80 k-points, bands at 4 k-points): 25 s on 4 vCPUs (Intel Xeon).", "Our DFT code, r²SCAN DFPT Γ-point phonons, permittivity and Born charges with their ground state (20 atoms, 60 k-points, further k-points of its own for the field's response): 87 s on 16 vCPUs (Intel Xeon).", "pydefect, finite-size charge corrections, 13 runs: 1 to 3 s each on 4 vCPUs, summing to 27 s.", "Its runs, timed or not, include those on the perfect crystal, and any on an element, but not those behind its hull of competing phases."]}}